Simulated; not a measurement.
{"material": "amorphous Si₆₂Al₃₈ oxynitride with 56% N", "family": "silicate glasses and oxynitrides", "design": {"base": "Al", "second": "Si", "second_percent": 62, "third": null, "third_percent": 0, "fourth": null, "fourth_percent": 0, "nitrogen": 56}, "nominal_atomic_percent": {"Al": 15.74, "N": 32.8, "O": 25.77, "Si": 25.68}, "method": "One cell of this glass, which learned potentials quenched from the melt and DFT then relaxed. One cell's values scatter about the glass's. Springs kept the hot anions from pairing. So fast a quench leaves more disorder than a real glass has, and the composition may really crystallise or unmix. VASP then calculated the cells in r²SCAN+rVV10 at one k-point, without spin. A cell counts as relaxed if no force is over 0.15 eV/Å. A learned potential proposes how the ions follow a strain or a field, and directions in which it slides are pinned. That can leave one cell's modulus a fifth too high. The moduli are Voigt's averages, an upper bound. Neighbours are counted within 1.32 times the cation's usual distance to its three nearest anions, and their means are over the cations. The mean bond length averages each kind of bond's median. The formation energy is from the elements' crystals and molecules, whose runs had their own cutoff and k-meshes, with no correction. The electrons' responses are plain r²SCAN's. The spectrum is of independent electrons on a finer mesh, with the empty bands raised by HSE06's shift. Tauc's line is fitted where α is 30,000 to 200,000 per cm, and no gap is given where it ends well below the cells' lowest transitions. The index is at 633 nm, from ε∞ in a finite field, with that spectrum's dispersion.", "check_against_measurements": {"summary": "Against measurements on dense films and bulk glasses of oxides and oxynitrides, this method's mean error, and its root-mean-square error in a change, were: density 1% low and 5% (45 cases); Young's modulus 18% low and 21% (29 cases); index 1% high and 3% (34 cases); dielectric constant κ 3% low and 37% (76 cases); Tauc gap 13% low and 23% (31 cases, and 1 with no value). Over amorphous materials of all sorts, they were 1% high and 2% for 50 bond lengths, and 1% high and 13% for 53 coordination numbers. No formation energy or thermal conductivity was compared.", "properties": {"density": {"bar": "met", "least_change_taken_as_resolved": "12%"}, "Young's modulus": {"bar": "missed, with an error in a change of 21% (23% among films), against a bar of 11% and 64% for predicting no change", "least_change_taken_as_resolved": "26%"}, "refractive index": {"bar": "missed, with an error in a change of 4.1% among films, against a bar of 3.5% and 19% for predicting no change", "least_change_taken_as_resolved": "7%"}, "dielectric constant κ": {"bar": "missed, with an error in a change of 37% (45% among films), against a bar of 15% and 90% for predicting no change", "least_change_taken_as_resolved": "45%"}, "Tauc gap": {"bar": "missed, with an error in a change of 23%, against a bar of 9% and 39% for predicting no change", "least_change_taken_as_resolved": "26%"}, "mean bond length": {"bar": "missed, with an error in a change of 2.7% among films, against a bar of 2% and 22% for predicting no change", "least_change_taken_as_resolved": "4%"}, "mean coordination number": {"bar": "missed, with an error in a change of 13% (15% among films), against a bar of 10% and 69% for predicting no change", "least_change_taken_as_resolved": "17%"}}}, "atoms_in_the_cell": {"Al": 16, "N": 34, "O": 27, "Si": 27}, "density_g_per_cm3": 3.01, "youngs_modulus_gpa": 210.047, "mean_coordination": 4.07, "mean_bond_length_angstrom": 1.757, "formation_energy_ev_per_atom": -1.917, "static_dielectric_constant": 8.259, "refractive_index": 1.874, "tauc_gap_ev": 4.692, "bulk_modulus_gpa": 143.968, "shear_modulus_gpa": 83.562, "electronic_dielectric_constant": 3.43, "hse06_gap_between_levels_at_gamma_ev": 4.228, "failures": [], "structure_from_the_learned_potential": {"cubic_cell_side_angstrom": 10.511, "positions_angstrom": {"Al": [[5.5, 7.504, 5.138], [1.199, 3.74, 4.423], [8.174, 2.052, 4.122], [0.529, 4.88, 7.321], [1.461, 9.995, 6.238], [6.438, 4.816, 5.122], [9.757, 0.199, 0.989], [2.001, 7.124, 5.147], [9.896, 7.413, 6.446], [6.231, 4.594, 10.127], [5.008, 5.905, 7.828], [10.324, 1.581, 8.157], [9.916, 5.23, 1.785], [6.694, 0.848, 1.448], [6.44, 7.87, 10.167], [3.817, 4.282, 5.566]], "N": [[2.631, 5.45, 4.676], [8.072, 10.053, 6.551], [9.483, 0.776, 4.369], [1.729, 0.301, 4.653], [9.382, 4.98, 8.183], [3.62, 0.549, 6.434], [7.441, 3.43, 9.402], [6.878, 1.627, 5.32], [10.498, 4.021, 5.742], [5.173, 3.685, 4.573], [6.074, 4.688, 1.493], [1.282, 0.624, 7.753], [0.367, 10.176, 2.323], [1.992, 8.226, 0.972], [5.316, 0.567, 0.158], [4.472, 0.921, 3.971], [1.67, 4.127, 8.579], [0.985, 2.394, 3.074], [2.758, 8.496, 6.369], [5.686, 8.619, 6.541], [3.631, 6.337, 2.024], [8.083, 4.024, 4.005], [6.611, 6.191, 9.052], [6.75, 9.211, 8.968], [7.598, 4.485, 6.488], [4.088, 9.97, 8.499], [8.757, 2.076, 7.418], [6.766, 2.234, 2.747], [1.013, 6.646, 6.814], [8.325, 1.178, 0.624], [8.735, 3.829, 1.352], [3.176, 3.972, 2.269], [4.317, 4.489, 10.077], [10.22, 9.488, 10.264]], "O": [[10.372, 9.057, 5.893], [9.214, 7.02, 9.689], [0.349, 5.137, 0.307], [6.381, 10.088, 2.647], [8.621, 6.177, 2.59], [9.256, 6.341, 5.127], [10.154, 7.645, 1.626], [4.639, 8.528, 4.049], [3.915, 9.528, 1.922], [8.52, 8.6, 4.179], [2.671, 2.834, 5.263], [10.077, 2.67, 9.662], [4.152, 4.286, 7.435], [0.839, 5.128, 2.941], [5.137, 5.974, 6.006], [6.801, 6.584, 4.354], [6.258, 1.063, 7.973], [4.81, 7.828, 0.22], [3.555, 6.737, 8.254], [8.297, 7.515, 7.352], [1.643, 2.819, 0.396], [1.366, 7.862, 3.68], [3.25, 1.438, 1.717], [3.475, 2.143, 8.804], [1.536, 8.365, 8.81], [2.402, 10.496, 10.328], [7.738, 8.301, 0.793]], "Si": [[2.512, 5.402, 2.951], [8.224, 3.678, 7.871], [7.418, 1.146, 6.819], [5.638, 0.002, 9.082], [1.406, 9.178, 10.185], [0.537, 0.812, 3.588], [9.032, 9.85, 5.152], [4.353, 4.813, 1.31], [4.927, 9.915, 3.276], [4.219, 9.467, 6.852], [7.161, 8.878, 7.385], [5.7, 2.138, 4.195], [3.743, 0.296, 0.735], [3.1, 1.224, 4.976], [8.957, 4.584, 5.374], [2.205, 2.644, 1.897], [0.882, 8.518, 2.28], [3.622, 7.852, 1.274], [0.793, 3.858, 10.01], [9.266, 8.141, 0.322], [7.344, 3.871, 2.357], [8.324, 6.253, 8.588], [8.313, 7.013, 3.879], [2.27, 7.482, 7.71], [3.36, 3.771, 8.82], [8.551, 2.767, 0.043], [3.0, 0.805, 8.046]]}}, "structure_relaxed_by_dft": {"cubic_cell_side_angstrom": 10.5, "positions_angstrom": {"Al": [[5.475, 7.478, 5.129], [1.206, 3.735, 4.425], [8.162, 2.059, 4.113], [0.53, 4.871, 7.316], [1.444, 9.983, 6.243], [6.437, 4.797, 5.113], [9.751, 0.205, 0.983], [2.006, 7.117, 5.141], [9.888, 7.409, 6.432], [6.223, 4.591, 10.116], [5.004, 5.896, 7.824], [10.317, 1.577, 8.156], [9.916, 5.256, 1.77], [6.698, 0.838, 1.453], [6.443, 7.866, 10.16], [3.818, 4.28, 5.569]], "N": [[2.619, 5.431, 4.681], [8.052, 10.04, 6.533], [9.464, 0.781, 4.352], [1.719, 0.305, 4.662], [9.373, 4.972, 8.175], [3.625, 0.551, 6.437], [7.43, 3.432, 9.393], [6.865, 1.631, 5.315], [10.489, 4.02, 5.739], [5.162, 3.681, 4.56], [6.067, 4.687, 1.491], [1.282, 0.615, 7.754], [0.366, 10.159, 2.321], [1.996, 8.211, 0.959], [5.317, 0.572, 0.164], [4.46, 0.92, 3.963], [1.669, 4.11, 8.57], [0.981, 2.394, 3.077], [2.755, 8.488, 6.358], [5.675, 8.596, 6.534], [3.634, 6.337, 2.035], [8.073, 4.022, 4.009], [6.594, 6.181, 9.023], [6.752, 9.203, 8.959], [7.596, 4.494, 6.486], [4.094, 9.956, 8.497], [8.755, 2.072, 7.407], [6.77, 2.235, 2.743], [1.014, 6.638, 6.807], [8.313, 1.17, 0.602], [8.736, 3.834, 1.344], [3.162, 3.975, 2.266], [4.31, 4.48, 10.077], [10.207, 9.472, 10.251]], "O": [[10.354, 9.051, 5.878], [9.181, 7.006, 9.682], [0.368, 5.145, 0.301], [6.373, 10.068, 2.648], [8.599, 6.165, 2.578], [9.24, 6.339, 5.112], [10.155, 7.615, 1.617], [4.625, 8.515, 4.044], [3.906, 9.52, 1.918], [8.499, 8.593, 4.163], [2.67, 2.832, 5.263], [10.059, 2.674, 9.652], [4.144, 4.277, 7.433], [0.834, 5.134, 2.936], [5.129, 5.949, 6.004], [6.786, 6.573, 4.353], [6.255, 1.065, 7.966], [4.82, 7.82, 0.229], [3.553, 6.732, 8.249], [8.289, 7.509, 7.333], [1.634, 2.806, 0.396], [1.392, 7.85, 3.667], [3.246, 1.438, 1.718], [3.48, 2.134, 8.813], [1.534, 8.365, 8.792], [2.403, 10.488, 10.31], [7.732, 8.305, 0.804]], "Si": [[2.505, 5.407, 2.954], [8.215, 3.668, 7.863], [7.415, 1.148, 6.81], [5.64, 0.005, 9.079], [1.404, 9.169, 10.17], [0.537, 0.81, 3.585], [9.01, 9.846, 5.136], [4.346, 4.811, 1.318], [4.915, 9.904, 3.275], [4.214, 9.454, 6.848], [7.148, 8.869, 7.374], [5.688, 2.135, 4.187], [3.74, 0.303, 0.733], [3.093, 1.22, 4.98], [8.957, 4.585, 5.368], [2.197, 2.641, 1.901], [0.892, 8.506, 2.27], [3.623, 7.845, 1.271], [0.791, 3.853, 10.001], [9.258, 8.132, 0.322], [7.346, 3.881, 2.351], [8.306, 6.241, 8.566], [8.291, 7.008, 3.863], [2.268, 7.475, 7.7], [3.356, 3.763, 8.821], [8.536, 2.764, 0.04], [2.994, 0.796, 8.052]]}}, "run_times": ["melt and quench on the learned potential PET-MAD-S 1.6 (with VASP's single points, to correct its pressure), 6 runs (99 to 104 atoms): 4,591 to 7,892 s each on 4 vCPUs (AMD EPYC).", "r²SCAN+rVV10 relaxation in VASP, 6 runs (99 to 104 atoms): 277 to 542 s each on 16 vCPUs (AMD EPYC).", "r²SCAN response to a field in VASP, 4 runs (99 to 104 atoms): 508 to 886 s each on 16 vCPUs (AMD EPYC, Intel Xeon).", "r²SCAN+rVV10 force constants in VASP, 4 runs (99 to 104 atoms): 396 to 541 s each on 16 vCPUs (AMD EPYC, Intel Xeon).", "r²SCAN+rVV10 elastic constants in VASP, 5 runs (99 to 104 atoms): 618 to 875 s each on 16 vCPUs (AMD EPYC, Intel Xeon).", "HSE06 levels in VASP, 4 runs (99 to 104 atoms): 76 to 135 s each on 16 vCPUs (AMD EPYC, Intel Xeon).", "r²SCAN optical spectrum in VASP, 4 runs (99 to 104 atoms): 381 to 486 s each on 16 vCPUs (AMD EPYC).", "r²SCAN+rVV10 elastic constants in VASP, with no result: 495 s on 16 vCPUs (AMD EPYC)."]}